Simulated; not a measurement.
{"formula": "Rb2SnBr6", "space_group": "Fm-3m", "property": "the gap and the moments in a hybrid functional", "method": {"name": "a hybrid functional, starting from the crystal as relaxed in r²SCAN+rVV10", "program": "dft", "settings": {"hybrid": "r2SCANh"}, "run_in": "r²SCANh", "as_run": ["The DFT code calculated the crystal as relaxed in r²SCAN+rVV10, with no atom moved, in r²SCANh, which has 10% exact exchange at every range, with the rest of exchange and correlation from r²SCAN."], "in_general": "Bands and any moments are made self-consistent in the hybrid from the ground state's magnetic order, with atoms held and without spin–orbit coupling. The less a crystal screens, the more exact exchange it needs. In our tests against 125 nonmagnetic solids' measured gaps, HSE06 was mostly nearer where PBE0 gave under 5 eV, which averaged 0.5 too wide. PBE0 was nearer above. Beyond 6.5 eV both fell short. The DFT code gives the levels and the moments, and our own scripts find the band edges among them."}, "notes": ["The DFT code calculated the crystal as relaxed in r²SCAN+rVV10, with no atom moved, in r²SCANh, which has 10% exact exchange at every range, with the rest of exchange and correlation from r²SCAN."], "structure": {"cell": {"a": 10.588}, "sites": [["Rb", "8c", 0.25, 0.25, 0.25], ["Sn", "4a", 0, 0, 0], ["Br", "24e", 0.2468, 0, 0]], "relaxed_in": "r²SCAN+rVV10", "starting_structure": "a calculated one from the Materials Project"}, "values": {"band_gap_by_r²SCANh_in_eV": 2.21}, "notes_on_the_results": {"notes": ["Band gap (r²SCANh): 2.21 eV, direct, at Γ. r²SCAN+rVV10's own gap is 1.55 eV, and direct."]}, "run_times": {"this_calculation": ["r²SCANh single point with band energies (9 atoms, 3×3×3 k-mesh, bands at 3 k-points): 12 s on 16 vCPUs (AMD EPYC)."]}}